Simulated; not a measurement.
{"formula": "KTlBeCl4", "space_group": "P2_1/m", "property": "relaxed structure and formation energy", "method": {"name": "r²SCAN+rVV10", "program": "our DFT code"}, "notes": ["The values with spin–orbit coupling rest on a further run, with no atom moved. All the others leave it out. In our tests on six compounds, our DFT code and VASP differed by 0.01 eV per atom on average in the coupling's effect on the formation energy.", "The hull is built from a list of measured and predicted phases of these elements, in the same method. Most of those were relaxed by a learned potential and then loosely by DFT, which in a few left the potential's cell as it was.", "Without spin–orbit coupling, which lowers free atoms of Tl, Pb, Bi and Po, the cohesive energy is too high.", "A label such as Cl1 counts that element's sites, in the structure's order.", "The formation energy is relative to bcc K, hcp Tl, hcp Be and Cl₂ molecules.", "Our list of phases has no other structure of this formula, so none was compared.", "Without spin–orbit coupling, the gap in r²SCAN+rVV10 of a halide of Tl or Pb is typically about 10% too narrow.", "With spin–orbit coupling a gap in r²SCAN+rVV10 is usually too narrow, so it needn't be nearer the real one than the gap without."], "values": {"formation_energy_eV_per_atom": -1.795, "energy_above_hull_meV_per_atom": 0, "cohesive_energy_eV_per_atom": 3.57, "band_gap_eV": 5.21, "gap_is_direct": true, "least_direct_gap_eV": 5.21, "density_g_per_cm3": 3.69, "volume_Å3_per_atom": 25.34, "magnetic_order": "none", "formation_energy_with_spin_orbit_eV_per_atom": -1.767, "band_gap_with_spin_orbit_eV": 4.68, "least_direct_gap_with_spin_orbit_eV": 4.68, "dimensions_of_bonding": 3, "is_polar": false, "nearest_neighbours_Å": {"Be–Cl": 2.01, "K–Cl": 3.05, "Tl–Cl": 3.22}, "neighbours": {"K": "9 Cl at 3.05 to 3.45 Å and 1 Be at 3.41 Å", "Tl": "8 Cl (2 at 3.22, 3 at 3.28 and 3 at 3.40 Å)", "Be": "4 Cl (1 at 2.01, 2 at 2.02 and 1 at 2.06 Å) [BeCl₄ tetrahedron]", "Cl1": "1 Be at 2.01 Å, 1 K at 3.05 Å and 3 Tl (1 at 3.28 and 2 at 3.40 Å)", "Cl2": "1 Be at 2.06 Å, 4 K (1 at 3.13, 1 at 3.24 and 2 at 3.45 Å) and 1 Tl at 3.40 Å", "Cl3": "1 Be at 2.02 Å, 2 K at 3.16 and 3.30 Å and 2 Tl at 3.22 and 3.28 Å"}, "shortest_distances_of_other_pairs_Å": {"Tl–Be": 3.73}, "lowest_mixture_of_other_formulas": [{"formula": "K2BeCl4", "space_group": "Pnma", "share_of_atoms": 0.5, "formation_energy_eV_per_atom": -2.112, "structure_is_from": "the Materials Project"}, {"formula": "Tl2BeCl4", "space_group": "P2_1/m", "share_of_atoms": 0.5, "formation_energy_eV_per_atom": -1.476, "structure_is_from": "Alexandria"}], "energy_above_that_mixture_meV_per_atom": 0}, "structure": {"cell": {"a": 6.319, "b": 6.682, "c": 8.937, "beta": 109.91}, "sites": [["K", "2e", 0.2004, 0.25, 0.0275], ["Tl", "2e", 0.3283, 0.25, 0.5932], ["Be", "2e", 0.8235, 0.25, 0.224], ["Cl", "2e", 0.5983, 0.25, 0.3382], ["Cl", "2e", 0.6689, 0.25, 0.9811], ["Cl", "4f", -0.0237, 0.5059, 0.716]], "relaxed_in": "r²SCAN+rVV10", "before_relaxation": {"source": "a calculated one from the Alexandria database", "space_group": "P2_1/m", "cell": {"a": 6.735, "b": 6.87, "c": 9.094, "beta": 108.05}, "sites": [["K", "2e", 0.2125, 0.25, 0.0351], ["Tl", "2e", 0.2851, 0.25, 0.5724], ["Be", "2e", 0.8032, 0.25, 0.2144], ["Cl", "2e", 0.5957, 0.25, 0.3361], ["Cl", "2e", 0.6656, 0.25, 0.9819], ["Cl", "4f", 0.005, 0.5125, 0.7265]]}}, "notes_on_the_results": {"notes": ["DFT reaches this structure both by itself and after a learned potential has taken the relaxation's first steps. No distortion of lower symmetry was looked for, except any that an order of spins or orbitals brings, so the crystal may be unstable against one.", "Through its 8 Cl, Tl shares edges with 4 Tl and 3 Be, and corners with 2 Tl and 2 Be. Through its 4 Cl, Be shares edges with 3 Tl, and corners with 2 Tl. That count leaves out K.", "No moments survive from a start with parallel spins.", "The band gap is direct, at a point near k = (0.01, 0.41, 0.48). Here k is in the reciprocal axes of the conventional cell."], "on_the_method": {"known_error": "On compounds with a large volume per atom in our tests, it missed measured formation enthalpies by 0.06 eV per atom and volumes by 1.7% on average. Its competing phases and elements may have used any of our builds. Put on one zero, their energies agreed within 0.13 meV per atom in nine of ten, but about one magnetic run in fifty ended in another state."}}, "run_times": {"relaxation_and_ground_state": ["The learned potential PET-MAD, first guess at the structure, which DFT may not use (14 atoms): 17 s on 4 vCPUs (AMD EPYC).", "Our DFT code, r²SCAN+rVV10 single point, 3 runs (14 atoms, 24 k-points): from 7 s to 15 s (spin-polarised) on 4 vCPUs (AMD EPYC), summing to 37 s.", "Our DFT code, r²SCAN+rVV10 relaxation, 4 runs (14 atoms): from 8 s (3×3×3 k-mesh, 5 steps) to 11 s (24 k-points, 7 steps) on 16 vCPUs, summing to 39 s.", "Our DFT code, r²SCAN+rVV10 single point with band energies, 3 runs (14 atoms, 24 k-points): from 5 s (bands at 53 k-points) to 8 s (bands at 62 k-points) on 16 vCPUs (AMD EPYC), summing to 20 s.", "Our DFT code, r²SCAN+rVV10+SOC single point with band energies, 2 runs (14 atoms, 24 k-points): 8 s (with a search for the band edges over many further k-points) and 11 s (bands at 15 k-points) on 16 vCPUs (AMD EPYC).", "Together these used 24 vCPU-minutes."]}}